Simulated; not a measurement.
{"formula": "ZnIn2Te2S2", "space_group": "C2", "property": "effective masses", "method": {"name": "r²SCAN+rVV10 without spin–orbit coupling or phonons, as the bare bands' conductivity masses, averaged over each edge's carriers at 300 K", "program": "The DFT code and BoltzTraP2 26.3.1", "known_error": "In our tests against HSE06 with spin–orbit coupling, r²SCAN's mean masses were 8% off for the electrons of 12 semiconductors and 13% off for the holes of nine, which were mostly too light."}, "notes": ["A carrier's mass is the harmonic mean over directions.", "The distance to the next band is the least at one k-point, among the states within 0.1 eV of the edge.", "Spin–orbit coupling on its heavy atoms can change the masses markedly.", "The remaining notes are on the crystal's structure and ground state.", "Without spin–orbit coupling, a narrow gap in r²SCAN+rVV10 of a compound of Sb, Te, Hg or Tl can be too wide as well as too narrow."], "structure": {"cell": {"a": 8.179, "b": 11.522, "c": 5.893, "beta": 133.61}, "sites": [["Zn", "2a", 0, 0, 0], ["In", "2a", 0, 0.5071, 0], ["In", "2b", 0, 0.7756, 0.5], ["Te", "4c", 0.204, 0.1469, 0.4742], ["S", "4c", 0.2437, 0.8869, 0.004]], "relaxed_in": "r²SCAN+rVV10", "starting_structure": "a calculated one from the Open Quantum Materials Database"}, "values": {"electron_mass_mₑ": 0.2, "electron_masses_by_direction_mₑ": {"at 6° from a": 0.17, "along b": 0.21, "at 6° from the normal to the ab plane": 0.23}, "electron_density_of_states_mass_mₑ": 0.19, "effective_density_of_conduction_states_at_300_K_per_cm3": 2.1e+18, "conduction_bottom_at": "Γ", "distance_to_the_next_conduction_band_eV": 1.05, "hole_mass_mₑ": 0.36, "hole_masses_by_direction_mₑ": {"along a": 0.14, "along b": 1.3, "normal to the ab plane": 10}, "hole_density_of_states_mass_mₑ": 1.2, "effective_density_of_valence_states_at_300_K_per_cm3": 3.2e+19, "valence_top_at": "Γ", "distance_to_the_next_valence_band_eV": 0.46}, "ground_state": {"method": "r²SCAN+rVV10", "program": "dft", "energy_above_hull_meV_per_atom": 64, "magnetic_order": "none"}, "run_times": {"this_property": ["r²SCAN+rVV10 single point with band energies, 2 runs (7 atoms, 48 k-points): 13 s (bands at 21 k-points) and 20 s (bands at 75 k-points) on 4 vCPUs (AMD EPYC).", "r²SCAN+rVV10 single point with band energies, 4 runs (7 atoms, 48 k-points): from 11 s (bands at 283 k-points) to 20 s (bands at 320 k-points) on 16 vCPUs (AMD EPYC), summing to 59 s.", "BoltzTraP2, band interpolation and Boltzmann transport (7 atoms, 2 bands, 612 irreducible k-points): 22 s on 4 vCPUs (AMD EPYC).", "Together these used 19 vCPU-minutes."]}}